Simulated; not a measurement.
{"formula": "CaSc2PaS6", "space_group": "R3", "property": "magnetic ground state among collinear orders", "method": {"name": "r²SCAN", "program": "dft", "known_error": "On compounds of Ce, Yb and the actinides in our tests, it told rightly whether a magnet has a net moment or is an antiferromagnet in 29 of 41, and gave moments to 30 of 43 that have no magnetic order. Its competing phases and elements may have used any of our builds. Put on one zero, their energies agreed within 0.13 meV per atom in nine of ten, but about one magnetic run in fifty ended in another state."}, "notes": ["The moments are spins alone, and a site's is that within a sphere whose radius is about 0.4 of its atom's shortest bond.", "The values with spin–orbit coupling rest on a further run, with no atom moved and the spins started along c. All the others leave it out.", "Few compounds of Pa have been made, so a missing competing phase is likelier than usual.", "A partly filled 5f shell has several states in r²SCAN, and a calculation can end in one that is up to 0.1 eV per atom above the lowest, with another gap and another ranking of the magnetic orders.", "The moments on protactinium are the spins alone, without the orbital moment, which opposes the spin and is usually as large or larger. The real moments on protactinium, and their order, may be quite different, or they may vanish.", "r²SCAN puts the filled 5f levels of protactinium too high and the empty ones too low, so the real gap may be much wider than r²SCAN's.", "With spin–orbit coupling a gap in r²SCAN is usually too narrow, so it needn't be nearer the real one than the gap without."], "caution": "Some of these results are doubtful; see the notes after them.", "values": {"magnetic_order": "ferromagnetic", "kind_of_order_is_decided_in_this_method": true, "net_moment_μB_per_formula_unit": 1.0, "magnetisation_T": 0.049, "site_moments_μB": {"Pa": 0.91}, "with_spin_orbit": {"sizes_of_spin_moments_μB": {"Pa": 0.81}, "net_spin_moment_μB_per_formula_unit": 0.92}, "without_it_on_the_same_k_points": {"sizes_of_spin_moments_μB": {"Pa": 0.91}, "net_spin_moment_μB_per_formula_unit": 1.0}, "list_of_orders": [{"order": "parallel spins", "energy_meV_per_magnetic_atom": 0}, {"order": "spins opposed in none of the Pa–Pa pairs at 6.77 Å and all at 7.11 Å", "energy_meV_per_magnetic_atom": 1.0}, {"order": "spins opposed in 2/3 of the Pa–Pa pairs at 6.77 Å and 1/3 at 7.11 Å", "energy_meV_per_magnetic_atom": 2.0}, {"order": "spins opposed in 2/3 of the Pa–Pa pairs at 6.77 Å and 2/3 at 7.11 Å", "energy_meV_per_magnetic_atom": 2.2}]}, "structure": {"cell": {"a": 6.768, "c": 17.834}, "sites": [["Ca", "3a", 0, 0, 0], ["Sc", "3a", 0, 0, 0.2049], ["Sc", "3a", 0, 0, 0.7081], ["Pa", "3a", 0, 0, 0.5075], ["S", "9b", 0.0453, 0.3476, 0.7799], ["S", "9b", 0.0613, 0.7123, 0.279]], "relaxed_in": "r²SCAN", "starting_structure": "a calculated one from the Alexandria database"}, "ground_state": {"method": "r²SCAN", "program": "dft", "energy_above_hull_meV_per_atom": 60}, "notes_on_the_results": {"notes": ["By their coarse meshes of k-points, the list's energies can be several meV off.", "This is the lowest state found from five collinear starts. The list's distances and energies, per Pa, are from rougher runs with fewer k-points, on the structure relaxed from parallel spins. With the full k-points, and relaxed only where that promised a gain, the best other state lies 1.0 meV per Pa higher. The list leaves out the state without moments, which lies at +405."]}}